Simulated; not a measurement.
{"formula": "Rb2NaCrCl6", "space_group": "Fm-3m", "property": "refractive index and optical absorption", "method": {"name": "r²SCAN+U+rVV10 by independent particles, moved to HSE06's gap, without excitons, local fields, phonons or spin–orbit coupling", "program": "dft", "known_error": "We have no test on magnets, and in our tests on 54 other crystals with direct gaps over 1.2 eV, it missed the refractive index measured below the gap by 3% on average."}, "notes": ["In a magnet one shift for all transitions is crude, and those within an ion's own shell, which colour many such crystals, are missing.", "The onsets share the error of HSE06's gap. In our tests on 44 magnetic insulators of 3d metals, HSE06 missed the measured gap, mostly an edge of absorption, by 0.7 eV on average, and was usually too wide.", "The remaining notes are on the crystal's structure and ground state.", "In our tests on five chlorides and bromides, the gap in r²SCAN with a U was up to 1.5 eV too narrow.", "r²SCAN+U+rVV10 can choose the wrong magnetic order, or give one to a crystal that really has none."], "caution": "Some of these results are doubtful; see the notes after them.", "values": {"refractive_index_at_long_wavelengths": 1.74, "electronic_permittivity": 3.03, "refractive_index_at_589_nm": 1.78, "abbe_number": 28, "onset_of_direct_absorption_at_1_per_μm_eV": 4.23, "onset_above_band_gap_eV": 0.36, "onset_of_direct_absorption_at_10_per_μm_eV": 4.53, "direct_absorption_at_589_nm_per_μm": 0, "efficiency_of_an_ideal_solar_cell_0.5_μm_thick_by_direct_absorption_percent": 0.0}, "structure": {"cell": {"a": 10.052}, "sites": [["Rb", "8c", 0.25, 0.25, 0.25], ["Na", "4a", 0, 0, 0], ["Cr", "4b", 0.5, 0.5, 0.5], ["Cl", "24e", 0.266, 0, 0]], "relaxed_in": "r²SCAN+U+rVV10 (U = 1 eV on Cr)", "starting_structure": "a calculated one from the Materials Project"}, "ground_state": {"method": "r²SCAN+U+rVV10", "program": "dft", "energy_above_hull_meV_per_atom": 0, "magnetic_order": "antiferromagnetic"}, "notes_on_the_results": {"notes": ["Every transition is moved up by 1.06 eV, which makes the least direct gap 3.90 eV, as in HSE06. The band gap in HSE06 is 3.87 eV, and without phonons nothing is absorbed between the two.", "The transition across r²SCAN+U+rVV10's least direct gap is forbidden or nearly so: its Kane energy 2|p|²/m is under 0.01 eV. The first transition at that point whose mean Kane energy is 1 eV or more lies 2.16 eV higher.", "Direct absorption that is under 1 per μm, but can still matter in a thick piece, begins at the least direct gap of 3.90 eV.", "The polarisations' onsets lie close together: their spread, from where one reaches 1 per μm to where all do, is 0.03 eV.", "Up to 11 eV, the mean ε₂, smoothed by 0.1 eV, has peaks of 2.0 at 4.7 eV, 4.5 at 6.4 eV, 1.9 at 7.8 eV and 4.1 at 10.3 eV.", "The order of its spins splits polarisations that the given structure makes alike, so the spread of the onsets is unsure, and the birefringence may owe something to that order.", "The remaining notes are on the crystal's structure and ground state.", "The spins lie 7.1 Å or more apart and hardly couple, so they would be paramagnetic at all but the lowest temperatures."]}, "run_times": {"this_property": ["HSE06 single point with band energies (20 atoms, 18 k-points, bands at 5 k-points, spin-polarised): 38 s on 16 vCPUs (Intel Xeon).", "r²SCAN+U+rVV10 single point with independent-particle optics (20 atoms, 108 k-points, 185 bands, k·p interpolation between the k-points, spin-polarised): 1.7 min on 16 vCPUs (Intel Xeon).", "r²SCAN+U+rVV10 single point with independent-particle optics (20 atoms, 108 k-points, 1 k-point for the optics, 51 empty bands, spin-polarised): 30 s on 16 vCPUs (AMD EPYC).", "Together these used 46 vCPU-minutes."]}}